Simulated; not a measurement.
{"formula": "Pd4Pt", "space_group": "I4/m", "property": "Bader charges", "method": {"name": "r²SCAN, with Bader's analysis of the density", "program": "our DFT code", "known_error": "In our tests on over 100 crystals, our DFT code's and VASP's mean charges of an element differed by 0.01 e in the median, and by about 0.3 e at most, in perchlorates, where our DFT code's match a calculation with all the electrons."}, "notes": ["A Bader charge is not an oxidation state: in a salt it's usually smaller, and in an alloy it also counts how the atoms share the space.", "Our own script averages the atoms' charges, and gives any maximum of the density on a bond between two like atoms of a non-metal or metalloid to those atoms.", "Electrons between the atoms, as in an electride, count as an atom's unless the density has a maximum there.", "The values leave out spin–orbit coupling.", "The remaining notes are on the crystal's structure and ground state.", "The magnetic orders were compared without spin–orbit coupling, which is strong on Pt, and can change which is lowest.", "r²SCAN can give a metal moments that are too large, or that the real one lacks, and can choose the wrong order."], "caution": "The crystal's structure or ground state is in some doubt; see the notes after the results.", "structure": {"cell": {"a": 6.19, "c": 3.92}, "sites": [["Pd", "8h", 0.2009, 0.3997, 0], ["Pt", "2a", 0, 0, 0]], "relaxed_in": "r²SCAN", "starting_structure": "a calculated one from the Alexandria database"}, "values": {"mean_charges_e": {"Pd": 0.05, "Pt": -0.2}, "mean_basin_volumes_Å3": {"Pd": 14.6, "Pt": 16.8}}, "ground_state": {"method": "r²SCAN", "program": "our DFT code", "energy_above_hull_meV_per_atom": 4, "magnetic_order": "ferromagnetic"}, "notes_on_the_results": {"notes": ["The remaining notes are on the crystal's structure and ground state.", "Learned potentials relaxed some other structures of this formula and put them higher, and DFT didn't calculate them, so one may still be lower.", "Spin–orbit coupling takes the ground state's density of states at the Fermi level from 1.29 to 1.59 per eV per atom. So large a change may come from a sharp peak, and is then unreliable."]}, "run_times": {"this_property": ["Our DFT code, r²SCAN single point with Bader charges (5 atoms, 1,215 k-points, spin-polarised): 47 s on 4 vCPUs (AMD EPYC)."]}}